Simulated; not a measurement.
{"formula": "Y2CF", "space_group": "P2/m", "property": "plasma frequency and Fermi velocity", "method": {"name": "r²SCAN", "program": "The DFT code and BoltzTraP2 26.3.1", "known_error": "In our tests on 28 metals, its plasma frequencies missed the measured ones by 13% in the median and were mostly too high, most of all in the magnets Fe and FeSn, at 1.7 and 2.6 times the measured."}, "notes": ["BoltzTraP2 interpolated the bands from 1431 irreducible k-points. The sums over the Fermi surface are at 300 K, without spin–orbit coupling. The plasma frequency is Drude's, unscreened. All electrons are taken to have one mean free path λ, which isn't calculated. Correlations that make electrons heavier are left out.", "These are the figures of the magnetic order that is given, and can change much with that order.", "The remaining notes are on the crystal's structure and ground state.", "r²SCAN can give a metal moments that are too large, or that the real one lacks, and can choose the wrong order."], "caution": "Some of these results are doubtful; see the notes after them.", "values": {"plasma_frequency_eV": 0.69, "rms_fermi_velocity_1e5_m_per_s": 1.83, "resistivity_times_mean_free_path_1e-16_ohm_m2": 202, "lowest_plasma_frequency_eV": 0.55, "highest_plasma_frequency_eV": 0.76, "resistivity_times_mean_free_path_along_best_axis_1e-16_ohm_m2": 174, "resistivity_times_mean_free_path_along_worst_axis_1e-16_ohm_m2": 299}, "structure": {"cell": {"a": 6.228, "b": 3.642, "c": 6.375, "beta": 89.26}, "sites": [["Y", "2m", 0.2204, 0, 0.333], ["Y", "2n", 0.2105, 0.5, 0.8316], ["C", "1a", 0, 0, 0], ["C", "1f", 0, 0.5, 0.5], ["F", "2m", 0.3984, 0, 0.6682]], "relaxed_in": "r²SCAN", "starting_structure": "a calculated one from the Alexandria database"}, "ground_state": {"method": "r²SCAN", "program": "dft", "energy_above_hull_meV_per_atom": 56, "magnetic_order": "antiferromagnetic"}, "notes_on_the_results": {"notes": ["The plasma frequency is 0.76 eV at 21° from a, 0.73 along b and 0.55 at 21° from the normal to the ab plane, with a root mean square of 0.69. On their own k-mesh, these sums have 0.097 states per eV and atom at the Fermi level.", "The resistivity times λ is 299 × 10⁻¹⁶ Ω m² at 21° from the normal to the ab plane and 174 across that direction, with a harmonic mean of 202.", "In this method it has few carriers, whose number rests on a slight overlap of the bands, so these figures are only rough.", "The remaining notes are on the crystal's structure and ground state.", "The ground state's bands, in r²SCAN, touch or overlap only slightly, and that functional can close a real gap."]}, "run_times": {"this_property": ["r²SCAN single point with band energies, 8 runs (16 atoms, 288 k-points, spin-polarised): from 25 s (bands at 320 k-points) to 80 s (bands at 716 k-points) on 16 vCPUs, summing to 6.0 min.", "BoltzTraP2, band interpolation and Boltzmann transport, 4 runs (16 atoms, 12 bands): from 3 s (76 irreducible k-points) to 11 s (1,431 irreducible k-points) on 4 vCPUs (AMD EPYC), summing to 23 s.", "Together these used 98 vCPU-minutes."]}}